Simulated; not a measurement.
{"formula": "Ca2Au3Zn2", "space_group": "C2/m", "property": "electric field gradients and quadrupole couplings", "method": {"name": "r²SCAN", "program": "dft", "known_error": "These runs use's own PAW data, which differ from the ground state's."}, "notes": ["The gradients are for atoms at rest. Vzz is the tensor's principal value of largest size. A coupling is the size of eQVzz/h, for the isotope's tabulated quadrupole moment Q (Stone, IAEA, INDC(NDS)-0833, 2021). A site's number counts its element's sites in the structure's order.", "Spin–orbit coupling is left out, which can move the gradients at and beside Au. In our tests it moved some heavy elements' by next to nothing, and Bi's in Bi₂Se₃ by over half."], "caution": "Some of these results are doubtful; see the notes after them.", "values": {"sites": {"Ca": {"Vzz_1e21_V_per_m2": 1.28, "asymmetry": 0.9, "isotope": "43Ca", "quadrupole_coupling_size_MHz": 1.26, "highest_NQR_line_MHz": 0.246}, "Au1": {"Vzz_1e21_V_per_m2": 25.0, "asymmetry": 0.77, "Vzz_axis": "at 70° to its shortest bond (to Zn)", "isotope": "197Au", "quadrupole_coupling_size_MHz": 330, "highest_NQR_line_MHz": 181}, "Au2": {"Vzz_1e21_V_per_m2": 18.8, "asymmetry": 0.5, "Vzz_axis": "at 60° to its shortest bond (to Zn)", "isotope": "197Au", "quadrupole_coupling_size_MHz": 249, "highest_NQR_line_MHz": 130}, "Zn": {"Vzz_1e21_V_per_m2": -2.47, "asymmetry": 0.06, "isotope": "67Zn", "quadrupole_coupling_size_MHz": 7.3, "highest_NQR_line_MHz": 2.19}}}, "structure": {"cell": {"a": 10.032, "b": 4.537, "c": 6.579, "beta": 106.3}, "sites": [["Ca", "4i", 0.3594, 0, 0.2147], ["Au", "2a", 0, 0, 0], ["Au", "4i", 0.3345, 0, 0.7372], ["Zn", "4i", 0.1028, 0, 0.4199]], "relaxed_in": "r²SCAN", "starting_structure": "a calculated one from the Alexandria database"}, "ground_state": {"method": "r²SCAN", "program": "dft", "energy_above_hull_meV_per_atom": 37, "magnetic_order": "none"}, "notes_on_the_results": {"notes": ["By Löwdin's projections in the DFT code, Au1's d orbitals hold 9.74 electrons, and dxy + dx²−y² − (dxz + dyz)/2 − dz² is −0.01, with z along the axis of Vzz; Au2's d orbitals hold 9.73 electrons, and dxy + dx²−y² − (dxz + dyz)/2 − dz² is 0.00, with z along the axis of Vzz. These counts move charge from anions to cations, so they compare only between sites with like neighbours, and to about 0.03 electron. A positive imbalance makes Vzz more positive, but uneven p orbitals, which aren't counted, often outweigh it.", "The gradient at Au1 and Au2 is less sure than the known error says. Those of linear gold(I) were 11 to 38% too small, and those of square-planar gold(III) up to 1.9 mm/s off, most of all where the measured one is near zero.", "At Ca and Zn, a coarser mesh of k-points may change the gradient by up to a quarter, or by 0.04 × 10²¹ V/m² where it is small.", "Where the asymmetry is near 1, Vzz's sign and axis say little."]}, "run_times": {"this_property": ["r²SCAN single point with electric field gradients (7 atoms, 3,240 k-points): 85 s on 16 vCPUs (Intel Xeon).", "r²SCAN single point with electric field gradients on a coarser k-mesh as a check (7 atoms, 1,280 k-points): 66 s on 4 vCPUs (Intel Xeon).", "r²SCAN single point (7 atoms, 648 k-points): 18 s on 16 vCPUs (Intel Xeon).", "Together these used 32 vCPU-minutes."]}}